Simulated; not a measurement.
{"subject": "ZnO with Ge on 2.08% of the Zn sites (8.8×10²⁰ cm⁻³)", "series": ["Dopants on 2.08% of the Zn sites of ZnO (8.8×10²⁰ cm⁻³)", "Ge on Zn in ZnO"], "host": {"name": "ZnO", "space_group": "P6_3mc", "conventional_vectors_ang": {"a": [3.235, 0.0, 0.0], "b": [-1.618, 2.802, 0.0], "c": [0.0, 0.0, 5.212]}, "about": "Its lattice was relaxed beforehand in our DFT code, with r²SCAN.", "conduction_edge_at": "Γ", "valence_edge_at": "Γ"}, "cell": {"about": "One neutral dopant in a periodic cell with the undoped lattice, so the dopants form an ordered array, all of them substitutional, with no pairs, clusters or compensating defects. It doesn't show whether so much can be dissolved, or how much of it would be active in a real sample. In particular, one neutral dopant can't form a negative DX centre by taking another's electron.", "formula": "Zn47O48Ge", "nearest_dopants_apart_ang": 10.4, "vectors_ang": [[0.0, 0.0, -10.423], [-9.706, -5.604, 0.0], [-9.706, 5.604, 0.0]]}, "structure": {"method": "r²SCAN in VASP 6.6.1 (our patched build), on a k-mesh of 3×3×3, through Γ, with our own optimiser. PBEsol first relaxed 6 starts with no symmetry in a cell of 72 atoms: the dopant on its site, with its neighbours moved out or in, with a bond broken in either of two ways, and shaken. r²SCAN then relaxed the lowest few there, each with the symmetry that it nearly had, and the best once more with no symmetry and a bond stretched. That search was repeated in a cell of 32 atoms, where free electrons cost more, and its best form, if new, was tried too. The lowest, and up to five others that might be lower at this concentration, were then relaxed in this cell. A form with less symmetry is taken only if it's lower by about 0.03 eV. In r²SCAN, a dopant whose valence differs from the replaced atom's began with a moment, and unless one is given lost it, or was lower without it. A hybrid's own relaxation, which wasn't run, might trap a carrier that this leaves free.", "known_error": "The search can miss a lower form for a dopant with two or more spare electrons. ", "site": "Zn site, beside 4 O", "point_group": "3m", "keeps_the_site's_symmetry": true, "dopant's_move_ang": 0.02, "bonds_ang": ["O 1.807", "O 1.807", "O 1.807", "O 1.811"], "the_replaced_atom's_bonds_ang": ["O 1.971", "O 1.971", "O 1.971", "O 1.978"], "atoms_near_the_dopant_ang": ["Ge 0.000 0.000 0.000", "O -1.481 -0.855 -0.585", "O 0.000 1.710 -0.585", "O 1.481 -0.855 -0.585", "O 0.000 0.000 1.811", "O 0.000 0.000 -3.224", "Zn -1.665 -0.961 2.626", "Zn 0.000 1.923 2.626", "Zn 1.665 -0.961 2.626", "Zn -1.627 -0.939 -2.673", "Zn 0.000 1.879 -2.673", "Zn 1.627 -0.939 -2.673", "Zn -3.280 0.030 0.005", "Zn 1.614 -2.856 0.005", "Zn -1.614 -2.856 0.005", "Zn 1.666 2.826 0.005", "Zn -1.666 2.826 0.005", "Zn 3.280 0.030 0.005", "O -3.228 0.003 1.963", "O 1.612 -2.797 1.963", "O -1.612 -2.797 1.963", "O 1.616 2.794 1.963", "O -1.616 2.794 1.963", "O 3.228 0.003 1.963", "O 0.000 -3.735 -0.652", "O 3.235 1.868 -0.652", "O -3.235 1.868 -0.652"], "other_forms": [{"energy_over_it_eV": 0.44, "site": "Zn site, beside 4 O", "point_group": "m", "keeps_the_site's_symmetry": false, "dopant's_move_ang": 0.13, "bonds_ang": ["O 1.934", "O 1.934", "O 1.950", "O 2.579"]}]}, "lattice_strain": {"method": "r²SCAN in VASP 6.6.1 (our patched build): the doped cell's stress, less the undoped cell's and corrected for the plane waves' cutoff and the forces left on its atoms, over the host's stiffness. This is the strain that would free the cell, to first order, averaged over the dopant's orientations. It includes the free carriers' own effect. The bands below are at the undoped lattice, and the gap's further change is the undoped host's under this strain, in r²SCAN.", "known_error": "Against measured lattices, for 17 dopants in Si, Ge, diamond, GaAs, GaSb and two oxides, the median error in the strain over the dopants' density was 0.25 Å³, or 9%, with every sign right, which passed our check. In those oxides, Nb's in SrTiO₃ was 1% too large, and Sn's in In₂O₃ 37% too small. It has no layered host.", "mean_linear_strain_percent": 0.208, "by_axis_percent": {"across c": 0.123, "along c": 0.379}, "linear_strain_over_the_dopants'_density_ang3": 2.36, "gap's_further_change_eV": -0.012}, "bands": {"method": "Each method is a self-consistent run in VASP 6.6.1 (our patched build) on the structure above, with a Gaussian smearing of 0.08 eV and no spin–orbit coupling. Our own script unfolds its orbitals by projecting them on the host's Bloch states. A doped cell's band edge is where most of the weight of the host's edge state has gone, so the dopant's own states may lie in the gap beyond it. Where the dopant splits degenerate states, an edge or valley is the mean of those that fold onto one k-point of the cell. Changes are from the same cell with no dopant, and an edge's own shift is against the mean potential at the cores of the host's atoms beyond the dopant's neighbours. A share on an atom is that of the weight within all the atoms' spheres. Carriers count as free where over half of their orbital (or 35%, if that gives a whole number of them) lies on the host's few states nearest the edge, or nearly all on its nearest dozen, and the edge itself holds some. Two filled orbitals that share one such state evenly count as one. The plane waves reach 430 eV, with the PAW files Ge_d_GW, O_GW and Zn_GW. The undoped host's Fermi surface for that many carriers comes from fine k-meshes of its primitive cell, in the same method, at 0 K, and gives the rigid bands' values. The unfolded band's shift and slope at one pair of k-points then give the values with the dopant, and those with the same carriers in a uniform background in its place. Those points lie away from the array's Bragg planes, on HSE06's surface for the nearest of 0.5, 1, 2 or 3 carriers in the cell. An ordered array also slows an orbital just by mixing in the host's states that it folds nearby, as a random alloy wouldn't. So the slope is divided by that which the same mixture of up to 14 of the nearest would have in the rigid bands. The Fermi level and the edges keep the array's repulsion between those states, except among nearly level ones, whose mean is taken. The optical mass is ne²/ε₀ωp², with ωp unscreened, so a measured plasma edge lies lower by about √ε∞. It has no enhancement by phonons. None of these functionals has the carriers' dynamical screening, which narrows a real doped crystal's gap, and only the hybrid has part of their exchange. The absorption edge is the lowest vertical transition that the carriers don't block, whether or not it's allowed, with no excitons or band tails. The band that holds no carriers is taken to shift as its edge does. The array folds host states near the conduction edge onto each other, and the dopant's self-consistent potential mixes them. The scattering potential is the root-mean-square matrix element between those that first become nearly level, about 1.05 eV from the edge and 0.60 Å⁻¹ apart, times the cell's volume. Where a second band is nearly level at the same wavevector, the mean includes the element with it too, which may be zero by symmetry. In the Born approximation the rate of scattering between them goes as its square. It isn't a mobility, and says nothing of scattering between other states. It's left out where the dopant mixes them strongly with further levels.", "known_error": "The masses missed our check against measured plasma energies: for 10 pairs of host and dopant, HSE06's median error was 32%, and the meta-GGAs' 19 to 34%. In HSE06, Mo in In₂O₃ got no mass, and counts as a miss. P in Ge was within 1%, Sn in In₂O₃ about 10% too light, C in GaAs 45% too heavy, and Nb in SrTiO₃ 65% too light. Two labs' masses for Al in ZnO themselves differ by a factor of 1.8. The rise of the absorption edge, or of the Fermi level over the valence edge, missed our check: for 10 donors in oxides and GaN, HSE06's was always above the measured one, by a median of 0.24 eV, or 82%, and the meta-GGAs' by 0.23 to 0.29 eV. It had the right order in 39 of the 41 pairs of one lab's samples that differ by over 0.05 eV. The gap's narrowing by carriers missed our check: for Si in β-Ga₂O₃ and Zn in GaAs, HSE06 gave only about 12% of that inferred from measurements, and the meta-GGAs about 5%. In our tests on F in ZnO and Al in Si, a cutoff of 620 eV with finer grids moved the meta-GGAs' change of gap, Fermi level and mass by at most 1%. For Al in 54 atoms of Si, a finer k-mesh moved HSE06's by 3%, 1% and under 1%. The array's shape matters. For 147 dopants in two shapes of cell, scaled to one concentration, r²SCAN's change of gap differed by a median of 0.012 eV (28% of it), and for one in ten by over 0.04 eV, or more than its own size. Between two shapes of cell, for 120 donors and acceptors in r²SCAN, the dopant's effect on the Fermi level differed by a median of 0.006 eV (2% of its depth), and for one in ten by over 0.04 eV (9%). Its effect on the mass differed by under 4% of the mass for nine in ten.", "HSE06, a screened hybrid": {"k_mesh": "2×2×2, shifted off Γ", "spin": "It was run without spin.", "outcome": "Each dopant gives 2 free electrons to the host's conduction band, or 1.8×10²¹ cm⁻³.", "undoped_gap_eV": 2.513, "gap_change_eV": -0.276, "conduction_edge": {"shift_eV": -0.31, "weight_kept_percent": 96, "on_the_dopant_percent": 2.9}, "valence_edge": {"shift_eV": -0.034, "weight_kept_percent": 90, "on_the_dopant_percent": 0.0}, "free_electrons": {"with_the_dopant": {"fermi_level_above_the_conduction_edge_eV": 1.512, "fermi_level_above_the_valence_edge_eV": 3.749, "absorption_edge's_rise_eV": 1.418, "optical_mass_in_electron_masses": 0.478, "unscreened_plasma_energy_eV": 2.25}, "undoped_in_a_uniform_background": {"gap_change_eV": -0.192, "fermi_level_above_the_conduction_edge_eV": 1.507, "absorption_edge's_rise_eV": 1.497, "optical_mass_in_electron_masses": 0.479, "unscreened_plasma_energy_eV": 2.25}, "undoped_with_rigid_bands": {"fermi_level_above_the_conduction_edge_eV": 1.443, "absorption_edge's_rise_eV": 1.626, "optical_mass_in_electron_masses": 0.494, "optical_mass_by_axis": {"across c": 0.5, "along c": 0.481}, "unscreened_plasma_energy_eV": 2.22, "states_at_the_fermi_level_per_eV_cm3": 2.5e+21}}, "band_at_the_fermi_surface": {"slope_over_the_undoped_band's": 1.03, "with_only_the_seven_nearest_put_down_to_the_array": 1.03, "with_the_array's_own_slowing": 0.95, "weight_kept_percent": 92, "on_the_dopant_percent": 2.5, "mostly_in_its_shell": "s", "on_the_replaced_atom_when_undoped_percent": 0.9}, "scattering_potential_for_electrons_eV_ang3": 140.0, "notes": ["The dopant's effect on the Fermi level's depth is uncertain, as another method's note shows."]}, "r²SCAN, a meta-GGA": {"k_mesh": "3×3×3, through Γ", "spin": "It was run without spin.", "outcome": "Each dopant gives 2 free electrons to the host's conduction band, or 1.8×10²¹ cm⁻³.", "undoped_gap_eV": 1.232, "gap_change_eV": -0.131, "conduction_edge": {"shift_eV": -0.152, "weight_kept_percent": 96, "on_the_dopant_percent": 2.6}, "valence_edge": {"shift_eV": -0.021, "weight_kept_percent": 89, "on_the_dopant_percent": 0.0}, "free_electrons": {"with_the_dopant": {"fermi_level_above_the_conduction_edge_eV": 1.472, "fermi_level_above_the_valence_edge_eV": 2.573, "absorption_edge's_rise_eV": 1.515, "optical_mass_in_electron_masses": 0.528, "unscreened_plasma_energy_eV": 2.15}, "undoped_in_a_uniform_background": {"gap_change_eV": -0.037, "fermi_level_above_the_conduction_edge_eV": 1.481, "absorption_edge's_rise_eV": 1.618, "optical_mass_in_electron_masses": 0.522, "unscreened_plasma_energy_eV": 2.16}, "undoped_with_rigid_bands": {"fermi_level_above_the_conduction_edge_eV": 1.471, "absorption_edge's_rise_eV": 1.645, "optical_mass_in_electron_masses": 0.523, "optical_mass_by_axis": {"across c": 0.53, "along c": 0.509}, "unscreened_plasma_energy_eV": 2.16, "states_at_the_fermi_level_per_eV_cm3": 2.6e+21}, "rigid_bands'_change_with_spin_orbit_coupling": {"fermi_level's_depth_eV": 0.0, "optical_mass_percent": 0}}, "band_at_the_fermi_surface": {"slope_over_the_undoped_band's": 0.99, "with_only_the_seven_nearest_put_down_to_the_array": 0.98, "with_the_array's_own_slowing": 0.93, "weight_kept_percent": 93, "on_the_dopant_percent": 2.6, "mostly_in_its_shell": "s", "on_the_replaced_atom_when_undoped_percent": 0.9}, "scattering_potential_for_electrons_eV_ang3": 100.0, "notes": ["The dopant's effect on the Fermi level's depth is uncertain. Against the uniform background it's -0.01 eV by the sampled k-points, but -0.04 eV by the two cells' own k-meshes, of a depth of 1.47 eV."]}, "TASK, a meta-GGA made for band gaps": {"k_mesh": "3×3×3, through Γ", "spin": "It was run without spin.", "outcome": "Each dopant gives 2 free electrons to the host's conduction band, or 1.8×10²¹ cm⁻³.", "undoped_gap_eV": 2.066, "gap_change_eV": -0.19, "conduction_edge": {"shift_eV": -0.212, "weight_kept_percent": 96, "on_the_dopant_percent": 3.3}, "valence_edge": {"shift_eV": -0.022, "weight_kept_percent": 90, "on_the_dopant_percent": 0.0}, "free_electrons": {"with_the_dopant": {"fermi_level_above_the_conduction_edge_eV": 1.412, "fermi_level_above_the_valence_edge_eV": 3.288, "absorption_edge's_rise_eV": 1.401, "optical_mass_in_electron_masses": 0.507, "unscreened_plasma_energy_eV": 2.19}, "undoped_in_a_uniform_background": {"gap_change_eV": -0.093, "fermi_level_above_the_conduction_edge_eV": 1.419, "absorption_edge's_rise_eV": 1.505, "optical_mass_in_electron_masses": 0.503, "unscreened_plasma_energy_eV": 2.2}, "undoped_with_rigid_bands": {"fermi_level_above_the_conduction_edge_eV": 1.4, "absorption_edge's_rise_eV": 1.58, "optical_mass_in_electron_masses": 0.505, "optical_mass_by_axis": {"across c": 0.513, "along c": 0.491}, "unscreened_plasma_energy_eV": 2.19, "states_at_the_fermi_level_per_eV_cm3": 2.5e+21}}, "band_at_the_fermi_surface": {"slope_over_the_undoped_band's": 1.0, "with_only_the_seven_nearest_put_down_to_the_array": 0.99, "with_the_array's_own_slowing": 0.91, "weight_kept_percent": 91, "on_the_dopant_percent": 3.2, "mostly_in_its_shell": "s", "on_the_replaced_atom_when_undoped_percent": 0.9}, "scattering_potential_for_electrons_eV_ang3": 130.0, "notes": ["The dopant's effect on the Fermi level's depth is uncertain. Against the uniform background it's -0.01 eV by the sampled k-points, but -0.06 eV by the two cells' own k-meshes, of a depth of 1.41 eV."]}, "LAK, a meta-GGA made for gaps and bonding": {"k_mesh": "3×3×3, through Γ", "spin": "It was run without spin.", "outcome": "Each dopant gives 2 free electrons to the host's conduction band, or 1.8×10²¹ cm⁻³.", "undoped_gap_eV": 1.462, "gap_change_eV": -0.122, "conduction_edge": {"shift_eV": -0.142, "weight_kept_percent": 96, "on_the_dopant_percent": 2.8}, "valence_edge": {"shift_eV": -0.02, "weight_kept_percent": 89, "on_the_dopant_percent": 0.0}, "free_electrons": {"with_the_dopant": {"fermi_level_above_the_conduction_edge_eV": 1.437, "fermi_level_above_the_valence_edge_eV": 2.778, "absorption_edge's_rise_eV": 1.49, "optical_mass_in_electron_masses": 0.523, "unscreened_plasma_energy_eV": 2.16}, "undoped_in_a_uniform_background": {"gap_change_eV": -0.015, "fermi_level_above_the_conduction_edge_eV": 1.442, "absorption_edge's_rise_eV": 1.601, "optical_mass_in_electron_masses": 0.519, "unscreened_plasma_energy_eV": 2.16}, "undoped_with_rigid_bands": {"fermi_level_above_the_conduction_edge_eV": 1.437, "absorption_edge's_rise_eV": 1.611, "optical_mass_in_electron_masses": 0.52, "optical_mass_by_axis": {"across c": 0.526, "along c": 0.508}, "unscreened_plasma_energy_eV": 2.16, "states_at_the_fermi_level_per_eV_cm3": 2.6e+21}}, "band_at_the_fermi_surface": {"slope_over_the_undoped_band's": 0.99, "with_only_the_seven_nearest_put_down_to_the_array": 0.99, "with_the_array's_own_slowing": 0.93, "weight_kept_percent": 93, "on_the_dopant_percent": 2.6, "mostly_in_its_shell": "s", "on_the_replaced_atom_when_undoped_percent": 0.9}, "scattering_potential_for_electrons_eV_ang3": 110.0, "notes": ["The dopant's effect on the Fermi level's depth is uncertain. Against the uniform background it's -0.00 eV by the sampled k-points, but -0.04 eV by the two cells' own k-meshes, of a depth of 1.44 eV."]}, "agreement": "The methods agree on the number of free carriers. At the undoped lattice the gap narrows in HSE06, r²SCAN, TASK and LAK. Against the rigid bands', the optical mass changes by no more than 8% in HSE06, r²SCAN, TASK and LAK."}, "run_times": ["PBEsol relaxation of a doped cell in VASP, 12 runs (32 to 72 atoms): 79 to 1,248 s each on 8 vCPUs (AMD EPYC, Intel Xeon).", "r²SCAN relaxation of a doped cell in VASP, 10 runs (32 to 96 atoms): 919 to 3,865 s each on 32 vCPUs (AMD EPYC, Intel Xeon).", "r²SCAN relaxation of a doped cell in VASP, 4 runs (32 atoms): 1,160 to 2,077 s each on 16 vCPUs (AMD EPYC, Intel Xeon).", "r²SCAN bands of the doped cell in VASP (96 atoms): 1,074 s on 32 vCPUs (AMD EPYC).", "r²SCAN bands of the undoped cell in VASP (96 atoms): 672 s on 32 vCPUs (AMD EPYC).", "r²SCAN bands of the undoped cell with carriers in a uniform background in VASP (96 atoms): 1,042 s on 32 vCPUs (AMD EPYC).", "TASK bands of the doped cell in VASP (96 atoms): 865 s on 32 vCPUs (Intel Xeon).", "TASK bands of the undoped cell in VASP (96 atoms): 1,101 s on 32 vCPUs (AMD EPYC).", "TASK bands of the undoped cell with carriers in a uniform background in VASP (96 atoms): 1,114 s on 32 vCPUs (AMD EPYC).", "LAK bands of the doped cell in VASP (96 atoms): 1,541 s on 32 vCPUs (AMD EPYC).", "LAK bands of the undoped cell in VASP (96 atoms): 741 s on 32 vCPUs (AMD EPYC).", "LAK bands of the undoped cell with carriers in a uniform background in VASP (96 atoms): 1,429 s on 32 vCPUs (AMD EPYC).", "HSE06 bands of the doped cell in VASP (96 atoms): 10,679 s on 32 vCPUs (AMD EPYC).", "HSE06 bands of the undoped cell in VASP (96 atoms): 9,246 s on 32 vCPUs (AMD EPYC).", "HSE06 bands of the undoped cell with carriers in a uniform background in VASP (96 atoms): 7,851 s on 32 vCPUs (AMD EPYC).", "r²SCAN stress of the doped cell in VASP (96 atoms): 1,011 s on 32 vCPUs (AMD EPYC).", "r²SCAN stress of the undoped cell in VASP (96 atoms): 1,824 s on 32 vCPUs (AMD EPYC)."]}